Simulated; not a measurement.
{"series": "Selective deposition: MoCp₂H₂ [bis(cyclopentadienyl)dihydridomolybdenum], after each inhibitor, on two surfaces. The first is bare TiN(100), and the second is amorphous Al₂O₃ with 7.2 OH per nm²", "what_changes": "the inhibitor", "about": "These values are gathered from the members' own records, and the series may have further members that aren't given here. A pair of members is compared in the methods that have both. The methods disagree on it if two put it in opposite orders, each by more than any stated margin, and it's otherwise too close to tell if one is within that margin. Signs are counted likewise. A percentage is null where the mean size is within the margin. Agreement between methods doesn't show that they're right.", "quantities": [{"quantity": "the inhibitor's binding energy on the first clean surface less that on the second, in eV, which is negative where the first binds it more strongly", "methods_and_checks": ["Plane-wave PAW DFT, on periodic slabs. Learned potentials quenched any glass and proposed the poses and paths, and r²SCAN+rVV10 refined the lowest, so it gives the structures, bond lengths and charges. The other functionals' energies are single points on those structures, with hybrids only where the slab has a gap. A lower pose or path may exist, and only a few sorts of first reaction were searched. This method's transition states missed our check against measurements: r²SCAN+rVV10 put 18 of 19, mostly of small molecules on silicon and metals, lower against the gas than experiments do, and was off by 0.38 eV on average (76% of their mean size, or 3.7 decades in a rate at 250 °C), and rev-vdW-DF2 by 0.30 eV (59%). A second check judged r²SCAN+rVV10's mean errors by pass marks that we fixed beforehand. Its measurements are mostly of small molecules, and its desorptions mostly of weakly bound ones, near 200 K. The 55 free-energy barriers to desorption from metals were 22% off, mostly too high, which passes, but is no better than guessing one value for all (rev-vdW-DF2 was 30% off, mostly too low, and misses). Without Au and Ag r²SCAN+rVV10's error is 32%, which would miss. The 31 on bare oxides and graphite were 18% off, which passes (rev-vdW-DF2 was 29% off, and misses). The 20 prefactors of desorption were 1.5 decades off, mostly too high, which only just passes, but is no better than guessing one value for all. The 16 free-energy barriers to a first reaction on metals were 26% off, mostly too low, which misses (rev-vdW-DF2 was 26% off, mostly too low, and misses). The 14 free-energy barriers to a layer's decomposition on metals were 51% off, mostly too high, which misses, and is no better than guessing one value for all (rev-vdW-DF2 was 50% off, and misses). The worst was four times too high, in a perfect layer that left its fragments no free site, and 3 more layers gave no value. The 10 chances that a precursor reacts at a collision were 4.2 decades off, too high in 8, which misses, and is no better than guessing one value for all (rev-vdW-DF2 was 4.0 decades off, too high in 8, and misses). About half of those references are our estimates from the dose that saturates a face, whereas the calculation is for its best site. The 12 chances that H₂ or CH₄ reacts at a collision with a metal were 1.6 decades off, too high in 12, which passes (rev-vdW-DF2 was 1.0 decades off, too high in 10, and passes). The 43 full layers' densities were 27% off, which misses. On metals the outcome was right for 42 of 43 molecules that react on heating, and 18 of 27 that leave whole, which misses. Another 5 of its slowest cases hadn't ended. No rate was checked for a precursor of Mo, Ru or Hf, on a native oxide, or for any precursor on a layer. These are calculated steps on ideal slabs, and no forecast of whether or where a film grows, even where the methods agree. A rule that we built on such steps called 22 of 50 published cases of selective deposition rightly (44%), where always saying “no selectivity” gets 25."], "members": [{"member": "AcOH [acetic acid]", "note": "Its binding on TiN(100) has these doubts. The program warned of the electronic state or energy of the bound molecule (density in vacuum). Its binding on Al₂O₃ has these doubts. One of the face's protons moved to, or well towards, another atom under the bound molecule. The binding includes that, and no barrier to it was searched for.", "r²SCAN+rVV10": 0.29, "rev-vdW-DF2": 0.28, "optB88-vdW": 0.3}, {"member": "Hacac [acetylacetone (enol)]", "r²SCAN+rVV10": -0.75, "rev-vdW-DF2": -0.43, "optB88-vdW": -0.42}, {"member": "SiMe₂(NMe₂)₂ [bis(dimethylamino)dimethylsilane]", "r²SCAN+rVV10": -0.02, "rev-vdW-DF2": 0.09, "optB88-vdW": 0.17}, {"member": "SiMe₃(NMe₂) [(dimethylamino)trimethylsilane]", "r²SCAN+rVV10": -0.03, "rev-vdW-DF2": 0.06, "optB88-vdW": 0.11}, {"member": "aniline", "r²SCAN+rVV10": 0.1, "rev-vdW-DF2": 0.16, "optB88-vdW": 0.21}], "agreement": {"margin": 0.05, "all methods": {"on_each_member's_sign": {"agree": 3, "disagree": 0, "too_close_to_tell": 2}, "on_each_pair's_order": {"agree": 8, "disagree": 0, "too_close_to_tell": 2}}, "rev-vdW-DF2 against r²SCAN+rVV10": {"on_each_member's_sign": {"agree": 3, "disagree": 0, "too_close_to_tell": 2}, "on_each_pair's_order": {"agree": 9, "disagree": 0, "too_close_to_tell": 1}, "mean_difference": 0.114, "mean_absolute_difference_as_percent_of_the_mean_size": 49.6, "mean_absolute_difference_in_changes_between_members_as_percent_of_their_mean_size": 32.1}, "optB88-vdW against r²SCAN+rVV10": {"on_each_member's_sign": {"agree": 3, "disagree": 0, "too_close_to_tell": 2}, "on_each_pair's_order": {"agree": 8, "disagree": 0, "too_close_to_tell": 2}, "mean_difference": 0.156, "mean_absolute_difference_as_percent_of_the_mean_size": 65.5, "mean_absolute_difference_in_changes_between_members_as_percent_of_their_mean_size": 32.6}}}]}